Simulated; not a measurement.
{"formula": "Cu3(AsO4)2", "space_group": "P2_1/c", "property": "magnetic ordering temperature, exchange couplings and magnons", "method": {"name": "r²SCAN+U (U = 3 eV on Cu) fit to collinear orders' energies, with a classical Monte Carlo", "program": "The DFT code and UppASD 6.0.2", "known_error": "Our tests had too few crystals with such spins to give its error."}, "notes": ["These values belong to the calculated collinear order, which may well not be the real one, and another order would have others.", "The couplings are from the energies of collinear orders, with the relaxed crystal held. 22 runs were made, in cells of up to 104 atoms. The k-meshes have 12 to 16 points.", "Without a U, this fit gave KCuF₃ five times its measured temperature, so with spins on Cu its temperatures may be far too high.", "The model leaves out anisotropy, which can hold a collinear order against a small gain.", "The Curie–Weiss temperature is much rougher than an ordering temperature, and can have the wrong sign where couplings compete.", "A coupling's neighbours are the number of such pairs that an atom of its first site has, on average.", "With the same couplings, quantum spins S would have mean-field and Curie–Weiss temperatures (S + 1)/S times as large as these classical ones.", "With a U the couplings and magnons may still be too strong. Classical spins order too low, which can hide that in the temperature.", "An element's sites are numbered as they come in the structure.", "The remaining notes are on the crystal's structure and ground state.", "In our tests on ten oxides and oxychlorides of divalent Cu, the gap in r²SCAN with a U missed measured ones by 0.4 eV on average, and was from 1.0 too narrow to 0.4 too wide.", "r²SCAN+U can choose the wrong magnetic order, or give one to a crystal that really has none."], "caution": "Some of these results are doubtful; see the notes after them.", "structure": {"cell": {"a": 6.314, "b": 8.663, "c": 11.347, "beta": 92.62}, "sites": [["Cu", "4e", 0.0911, 0.1917, 0.069], ["Cu", "4e", 0.24, 0.6596, 0.6325], ["Cu", "4e", 0.3814, 0.0271, 0.6202], ["As", "4e", 0.1043, 0.0627, 0.3494], ["As", "4e", 0.4162, 0.6162, 0.3676], ["O", "4e", 0.0433, 0.2448, 0.3942], ["O", "4e", 0.0837, 0.0673, 0.6181], ["O", "4e", 0.13, 0.0518, 0.2018], ["O", "4e", 0.205, 0.6356, 0.4541], ["O", "4e", 0.3293, 0.5015, 0.9179], ["O", "4e", 0.3428, 0.657, 0.2244], ["O", "4e", 0.3939, 0.2423, 0.0825], ["O", "4e", 0.484, 0.0702, 0.8669]], "relaxed_in": "r²SCAN+U (U = 3 eV on Cu)", "starting_structure": "a measured one from the Crystallography Open Database"}, "values": {"neel_temperature_K": null, "mean_field_temperature_K": null, "curie_weiss_temperature_K": -36, "model_keeps_the_order": false, "magnon_bandwidth_meV": null, "mean_spins_with_what_they_induce_μB": {"Cu1": 1.0, "Cu2": 1.0, "Cu3": 1.0}, "chief_couplings": [{"pair": "Cu1–Cu2", "distance_Å": 3.04, "neighbours": 1, "spins": "opposed", "J_meV": -6.51}, {"pair": "Cu1–Cu2", "distance_Å": 3.26, "neighbours": 1, "spins": "opposed", "J_meV": -2.23}, {"pair": "Cu1–Cu2", "distance_Å": 4.9, "neighbours": 1, "spins": "parallel", "J_meV": 0.98}, {"pair": "Cu1–Cu3", "distance_Å": 3.09, "neighbours": 1, "spins": "parallel", "J_meV": -1.67}, {"pair": "Cu2–Cu3", "distance_Å": 3.31, "neighbours": 1, "spins": "opposed", "J_meV": -3.0}, {"pair": "Cu2–Cu2", "distance_Å": 5.0, "neighbours": 1, "spins": "parallel", "J_meV": -2.73}]}, "ground_state": {"method": "r²SCAN+U", "program": "dft", "energy_above_hull_meV_per_atom": 0, "magnetic_order": "antiferromagnetic"}, "notes_on_the_results": {"notes": ["They are fitted to E = −Σ J e·e over pairs of unit vectors, so a positive J favours parallel spins. There are 16 couplings, out to 5.1 Å, which take in those of longer bonds. Of the couplings, 10 are too small to tell from none, and taken as none. The fit misses the energies by 0.39 meV per spin, where those energies span 9.1 meV per spin. With only 7 of the couplings it misses by 0.49, so the others may be standing in for something else, and the results are rough.", "All of one atom's couplings add up to: Cu1 +8.05, Cu2 +9.98, Cu3 +1.33 meV. In such a sum each counts as positive where it favours this order. In the model, parallel spins lie 7.8 meV per spin above this order, with the structure held.", "Cooled in UppASD, the model ends in a spiral or canted state, 1.1 meV per spin below this order. That gain is 25.6% of the cooled state's energy. In that state the Cu1–Cu3 pairs at 3.09 Å that are parallel in this order have a mean cosine of −1.00.", "In a classical Monte Carlo (UppASD) the cooled state orders at 7.9 K, against 37 K in mean field. Since that state isn't the collinear order that was calculated, neither of its temperatures is given as a value. In one direction its order has next to no stiffness, since its layers or chains are hardly coupled or since couplings cancel, and a lone layer or chain of such spins never quite orders. So the Monte Carlo's figure is only an estimate: the temperature at which the order spreads across the finite sample that was simulated, or across one of its layers. Whether and where the real crystal orders would depend on its anisotropy and on quantum fluctuations, which are left out.", "The remaining notes are on the crystal's structure and ground state.", "In rougher runs, whose k-points may differ, another magnetic order lies only 2.9 meV per Cu above the one that is given, and has a gap in r²SCAN+U that is about 0.3 eV narrower."]}, "run_times": {"this_property": ["r²SCAN+U single point, 22 runs (spin-polarised): from 27 s (52 atoms, 16 k-points) to 1.7 min (104 atoms, 12 k-points) on 16 vCPUs (Intel Xeon), summing to 21 min.", "UppASD, classical Heisenberg Monte Carlo temperature scan with the model's ground state (24 spins and 44 couplings per cell, supercells of some thousands of spins): 42 s on 16 vCPUs (AMD EPYC).", "Together these used 5.9 vCPU-hours."]}}